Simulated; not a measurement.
{"formula": "MgAl2S4", "space_group": "Pnma", "property": "infrared spectrum", "method": {"name": "r²SCAN, from the harmonic vibrations at Γ and the Born charges", "program": "our DFT code", "known_error": "In our tests of r²SCAN on 200 measured infrared and Raman lines of 41 crystals, half of the frequencies were within 1.6% and nine in ten within 7%, soft ones worst, but no intensity was compared with a measurement."}, "notes": ["By symmetry, the optical modes are 11Ag + 7B1g + 11B2g + 7B3g, seen in Raman spectra alone; 13B1u + 9B2u + 13B3u, seen in infrared spectra alone; and 10Au, seen in neither.", "The lines are at their harmonic, transverse frequencies. Stability away from Γ wasn't calculated. Intensities are areas, averaged over directions and for a mole of the formula as it's written. A relative one has the largest as 100, and is null where symmetry forbids the line. Brackets give the direction of the field that is absorbed. Only the main shares of the kinetic energy are given. A line with no motion named may still stretch bonds.", "The remaining notes are on the crystal's structure and ground state.", "The gap in r²SCAN is typically 20 to 30% too narrow, by our tests."], "caution": "The crystal's structure or ground state is in some doubt; see the notes after the results.", "values": {"infrared_active_lines": 35, "strongest_line_cm-1": 302, "its_intensity_km_per_mol": 575, "total_intensity_km_per_mol": 3884, "highest_polar_longitudinal_frequency_cm-1": 541, "lines": [{"frequency_cm-1": 71, "symmetry": "Au", "relative_intensity": null, "raman_active": false, "kinetic_energy": "S 63%, Al 36%"}, {"frequency_cm-1": 80, "symmetry": "B3u (∥ a)", "relative_intensity": 0, "raman_active": false, "kinetic_energy": "S 61%, Al 38%"}, {"frequency_cm-1": 105, "symmetry": "Ag", "relative_intensity": null, "raman_active": true, "kinetic_energy": "S 63%, Mg 24%"}, {"frequency_cm-1": 109, "symmetry": "B3g", "relative_intensity": null, "raman_active": true, "kinetic_energy": "S 48%, Mg 44%"}, {"frequency_cm-1": 129, "symmetry": "B2g", "relative_intensity": null, "raman_active": true, "kinetic_energy": "S 55%, Al 38%"}, {"frequency_cm-1": 130, "symmetry": "B1u (∥ c)", "relative_intensity": 0, "raman_active": false, "kinetic_energy": "S 64%, Al 32%"}, {"frequency_cm-1": 135, "symmetry": "Au", "relative_intensity": null, "raman_active": false, "kinetic_energy": "S 49%, Al 35%, Mg 16%"}, {"frequency_cm-1": 138, "symmetry": "B2u (∥ b)", "relative_intensity": 1, "raman_active": false, "kinetic_energy": "S 47%, Mg 32%, Al 21%"}, {"frequency_cm-1": 143, "symmetry": "Ag", "relative_intensity": null, "raman_active": true, "kinetic_energy": "S 49%, Al 33%, Mg 19%"}, {"frequency_cm-1": 146, "symmetry": "Au", "relative_intensity": null, "raman_active": false, "kinetic_energy": "Al 57%, S 43%"}, {"frequency_cm-1": 150, "symmetry": "B1g", "relative_intensity": null, "raman_active": true, "kinetic_energy": "S 54%, Al 37%"}, {"frequency_cm-1": 154, "symmetry": "B2u (∥ b)", "relative_intensity": 1, "raman_active": false, "kinetic_energy": "Al 60%, S 38%"}, {"frequency_cm-1": 158, "symmetry": "B1u (∥ c)", "relative_intensity": 0, "raman_active": false, "kinetic_energy": "S 39%, Mg 39%, Al 22%"}, {"frequency_cm-1": 160, "symmetry": "B3g", "relative_intensity": null, "raman_active": true, "kinetic_energy": "S 78%, Al 22%"}, {"frequency_cm-1": 170, "symmetry": "B2u (∥ b)", "relative_intensity": 4, "raman_active": false, "kinetic_energy": "Al 47%, S 35%, Mg 18%"}, {"frequency_cm-1": 171, "symmetry": "B3u (∥ a)", "relative_intensity": 1, "raman_active": false, "kinetic_energy": "Mg 44%, S 32%, Al 24%"}, {"frequency_cm-1": 171, "symmetry": "B2g", "relative_intensity": null, "raman_active": true, "kinetic_energy": "S 65%, Mg 18%, Al 17%"}, {"frequency_cm-1": 179, "symmetry": "B1u (∥ c)", "relative_intensity": 2, "raman_active": false, "kinetic_energy": "Mg 51%, S 31%, Al 18%"}, {"frequency_cm-1": 186, "symmetry": "Ag", "relative_intensity": null, "raman_active": true, "kinetic_energy": "S 52%, Mg 47%"}, {"frequency_cm-1": 187, "symmetry": "B1g", "relative_intensity": null, "raman_active": true, "kinetic_energy": "S 98%"}, {"frequency_cm-1": 187, "symmetry": "Au", "relative_intensity": null, "raman_active": false, "kinetic_energy": "Al 39%, Mg 32%, S 29%"}, {"frequency_cm-1": 194, "symmetry": "B1u (∥ c)", "relative_intensity": 0, "raman_active": false, "kinetic_energy": "Al 47%, S 32%, Mg 21%"}, {"frequency_cm-1": 195, "symmetry": "B3u (∥ a)", "relative_intensity": 3, "raman_active": false, "kinetic_energy": "Al 50%, S 27%, Mg 23%"}, {"frequency_cm-1": 198, "symmetry": "B3g", "relative_intensity": null, "raman_active": true, "kinetic_energy": "S 69%, Mg 25%"}, {"frequency_cm-1": 198, "symmetry": "B2g", "relative_intensity": null, "raman_active": true, "kinetic_energy": "S 75%, Mg 24%"}, {"frequency_cm-1": 208, "symmetry": "Ag", "relative_intensity": null, "raman_active": true, "kinetic_energy": "S 62%, Mg 20%, Al 18%"}, {"frequency_cm-1": 208, "symmetry": "B1g", "relative_intensity": null, "raman_active": true, "kinetic_energy": "S 99%"}, {"frequency_cm-1": 212, "symmetry": "Au", "relative_intensity": null, "raman_active": false, "kinetic_energy": "S 77%, Al 22%"}, {"frequency_cm-1": 212, "symmetry": "B3g", "relative_intensity": null, "raman_active": true, "kinetic_energy": "S 92%"}, {"frequency_cm-1": 214, "symmetry": "B2u (∥ b)", "relative_intensity": 3, "raman_active": false, "kinetic_energy": "S 65%, Al 32%"}, {"frequency_cm-1": 220, "symmetry": "Ag", "relative_intensity": null, "raman_active": true, "kinetic_energy": "S 76%, Mg 22%"}, {"frequency_cm-1": 220, "symmetry": "B1g", "relative_intensity": null, "raman_active": true, "kinetic_energy": "Mg 76%, S 24%"}, {"frequency_cm-1": 221, "symmetry": "B2g", "relative_intensity": null, "raman_active": true, "kinetic_energy": "S 68%, Mg 21%"}, {"frequency_cm-1": 230, "symmetry": "B2g", "relative_intensity": null, "raman_active": true, "kinetic_energy": "S 78%, Mg 21%"}, {"frequency_cm-1": 240, "symmetry": "B1g", "relative_intensity": null, "raman_active": true, "kinetic_energy": "S 98%"}, {"frequency_cm-1": 242, "symmetry": "B3u (∥ a)", "relative_intensity": 46, "raman_active": false, "kinetic_energy": "S 67%, Mg 22%"}, {"frequency_cm-1": 254, "symmetry": "B1u (∥ c)", "relative_intensity": 7, "raman_active": false, "kinetic_energy": "S 84%"}, {"frequency_cm-1": 254, "symmetry": "B3u (∥ a)", "relative_intensity": 0, "raman_active": false, "kinetic_energy": "S 83%"}, {"frequency_cm-1": 263, "symmetry": "Ag", "relative_intensity": null, "raman_active": true, "kinetic_energy": "S 51%, Mg 46%"}, {"frequency_cm-1": 265, "symmetry": "B2u (∥ b)", "relative_intensity": 14, "raman_active": false, "kinetic_energy": "S 44%, Al 30%, Mg 26%"}, {"frequency_cm-1": 267, "symmetry": "B3g", "relative_intensity": null, "raman_active": true, "kinetic_energy": "S 77%, Mg 23%"}, {"frequency_cm-1": 267, "symmetry": "Au", "relative_intensity": null, "raman_active": false, "kinetic_energy": "S 57%, Mg 30%"}, {"frequency_cm-1": 271, "symmetry": "B2g", "relative_intensity": null, "raman_active": true, "kinetic_energy": "S 51%, Mg 46%"}, {"frequency_cm-1": 280, "symmetry": "B3u (∥ a)", "relative_intensity": 57, "raman_active": false, "kinetic_energy": "Mg 58%, S 35%"}, {"frequency_cm-1": 285, "symmetry": "Au", "relative_intensity": null, "raman_active": false, "kinetic_energy": "S 70%, Al 25%", "motion": "stretches Al–S"}, {"frequency_cm-1": 286, "symmetry": "B2u (∥ b)", "relative_intensity": 2, "raman_active": false, "kinetic_energy": "S 76%, Al 24%", "motion": "stretches Al–S"}, {"frequency_cm-1": 287, "symmetry": "Ag", "relative_intensity": null, "raman_active": true, "kinetic_energy": "S 84%"}, {"frequency_cm-1": 288, "symmetry": "B1u (∥ c)", "relative_intensity": 7, "raman_active": false, "kinetic_energy": "S 56%, Mg 40%"}, {"frequency_cm-1": 290, "symmetry": "B2u (∥ b)", "relative_intensity": 68, "raman_active": false, "kinetic_energy": "S 55%, Al 40%", "motion": "stretches Al–S"}, {"frequency_cm-1": 296, "symmetry": "Au", "relative_intensity": null, "raman_active": false, "kinetic_energy": "S 54%, Al 40%", "motion": "stretches Al–S"}, {"frequency_cm-1": 302, "symmetry": "B1u (∥ c)", "relative_intensity": 100, "raman_active": false, "kinetic_energy": "Al 48%, S 44%", "motion": "stretches Al–S"}, {"frequency_cm-1": 303, "symmetry": "B3u (∥ a)", "relative_intensity": 0, "raman_active": false, "kinetic_energy": "S 60%, Al 39%", "motion": "stretches Al–S"}, {"frequency_cm-1": 306, "symmetry": "B3g", "relative_intensity": null, "raman_active": true, "kinetic_energy": "S 94%"}, {"frequency_cm-1": 308, "symmetry": "B1g", "relative_intensity": null, "raman_active": true, "kinetic_energy": "S 87%"}, {"frequency_cm-1": 309, "symmetry": "B2g", "relative_intensity": null, "raman_active": true, "kinetic_energy": "S 69%, Mg 19%"}, {"frequency_cm-1": 316, "symmetry": "B2u (∥ b)", "relative_intensity": 71, "raman_active": false, "kinetic_energy": "Al 63%, S 37%", "motion": "stretches Al–S"}, {"frequency_cm-1": 320, "symmetry": "B3u (∥ a)", "relative_intensity": 15, "raman_active": false, "kinetic_energy": "S 55%, Al 42%", "motion": "stretches Al–S"}, {"frequency_cm-1": 320, "symmetry": "B1u (∥ c)", "relative_intensity": 14, "raman_active": false, "kinetic_energy": "S 62%, Al 34%", "motion": "stretches Al–S"}, {"frequency_cm-1": 320, "symmetry": "Au", "relative_intensity": null, "raman_active": false, "kinetic_energy": "Al 71%, S 22%", "motion": "stretches Al–S"}, {"frequency_cm-1": 333, "symmetry": "Ag", "relative_intensity": null, "raman_active": true, "kinetic_energy": "S 71%, Al 21%"}, {"frequency_cm-1": 337, "symmetry": "B3u (∥ a)", "relative_intensity": 11, "raman_active": false, "kinetic_energy": "S 51%, Al 46%", "motion": "stretches Al–S"}, {"frequency_cm-1": 339, "symmetry": "B1u (∥ c)", "relative_intensity": 0, "raman_active": false, "kinetic_energy": "Al 49%, S 47%", "motion": "stretches Al–S"}, {"frequency_cm-1": 351, "symmetry": "B1u (∥ c)", "relative_intensity": 53, "raman_active": false, "kinetic_energy": "S 53%, Al 46%", "motion": "stretches Al–S"}, {"frequency_cm-1": 354, "symmetry": "B2g", "relative_intensity": null, "raman_active": true, "kinetic_energy": "S 62%, Mg 31%"}, {"frequency_cm-1": 372, "symmetry": "B3u (∥ a)", "relative_intensity": 5, "raman_active": false, "kinetic_energy": "Al 52%, S 28%, Mg 20%"}, {"frequency_cm-1": 372, "symmetry": "Ag", "relative_intensity": null, "raman_active": true, "kinetic_energy": "S 99%"}, {"frequency_cm-1": 380, "symmetry": "B2g", "relative_intensity": null, "raman_active": true, "kinetic_energy": "S 86%"}, {"frequency_cm-1": 392, "symmetry": "B3u (∥ a)", "relative_intensity": 4, "raman_active": false, "kinetic_energy": "S 64%, Al 34%", "motion": "stretches Al–S"}, {"frequency_cm-1": 402, "symmetry": "B1u (∥ c)", "relative_intensity": 13, "raman_active": false, "kinetic_energy": "Al 50%, S 43%", "motion": "stretches Al–S"}, {"frequency_cm-1": 425, "symmetry": "Ag", "relative_intensity": null, "raman_active": true, "kinetic_energy": "Al 52%, S 47%", "motion": "stretches Al–S"}, {"frequency_cm-1": 428, "symmetry": "B2g", "relative_intensity": null, "raman_active": true, "kinetic_energy": "Al 53%, S 47%", "motion": "stretches Al–S"}, {"frequency_cm-1": 454, "symmetry": "B3g", "relative_intensity": null, "raman_active": true, "kinetic_energy": "Al 58%, S 42%", "motion": "stretches Al–S"}, {"frequency_cm-1": 456, "symmetry": "B2u (∥ b)", "relative_intensity": 69, "raman_active": false, "kinetic_energy": "Al 58%, S 42%", "motion": "stretches Al–S"}, {"frequency_cm-1": 467, "symmetry": "B1g", "relative_intensity": null, "raman_active": true, "kinetic_energy": "Al 58%, S 40%", "motion": "stretches Al–S"}, {"frequency_cm-1": 468, "symmetry": "B3u (∥ a)", "relative_intensity": 46, "raman_active": false, "kinetic_energy": "Al 58%, S 40%", "motion": "stretches Al–S"}, {"frequency_cm-1": 477, "symmetry": "Au", "relative_intensity": null, "raman_active": false, "kinetic_energy": "Al 60%, S 37%", "motion": "stretches Al–S"}, {"frequency_cm-1": 496, "symmetry": "Ag", "relative_intensity": null, "raman_active": true, "kinetic_energy": "Al 54%, S 46%", "motion": "stretches Al–S"}, {"frequency_cm-1": 498, "symmetry": "B2g", "relative_intensity": null, "raman_active": true, "kinetic_energy": "Al 55%, S 45%", "motion": "stretches Al–S"}, {"frequency_cm-1": 498, "symmetry": "B1u (∥ c)", "relative_intensity": 43, "raman_active": false, "kinetic_energy": "Al 62%, S 38%", "motion": "stretches Al–S"}, {"frequency_cm-1": 505, "symmetry": "B1u (∥ c)", "relative_intensity": 14, "raman_active": false, "kinetic_energy": "Al 56%, S 43%", "motion": "stretches Al–S"}, {"frequency_cm-1": 507, "symmetry": "B3u (∥ a)", "relative_intensity": 0, "raman_active": false, "kinetic_energy": "Al 64%, S 35%", "motion": "stretches Al–S"}]}, "structure": {"cell": {"a": 12.549, "b": 7.232, "c": 5.926}, "sites": [["Mg", "4c", 0.2344, 0.25, 0.4975], ["Al", "4a", 0, 0, 0], ["Al", "4c", 0.4147, 0.25, 0.9099], ["S", "4c", 0.0738, 0.25, 0.7711], ["S", "4c", 0.4159, 0.25, 0.2866], ["S", "8d", 0.1581, 0.5047, 0.2393]], "relaxed_in": "r²SCAN", "starting_structure": "a measured one from the Crystallography Open Database"}, "ground_state": {"method": "r²SCAN", "program": "our DFT code", "energy_above_hull_meV_per_atom": 0, "magnetic_order": "none"}, "notes_on_the_results": {"notes": ["The Born charges, as means over directions and each element's atoms, are 2.42 for Mg, 2.73 for Al and −1.97 for S.", "The remaining notes are on the crystal's structure and ground state.", "Only estimates put some other structures of this formula higher, so one may still be lower. They rest on stored DFT results in ABINIT's r²SCAN, shifted by a fit to the scale of our DFT code's r²SCAN. Only the shift depends on structures that a learned potential relaxed."]}, "run_times": {"this_property": ["Our DFT code, r²SCAN DFPT Γ-point phonons, permittivity and Born charges with their ground state (28 atoms, 16 k-points, 256-point k-mesh for the field's response in a reduced basis): 2.4 min on one H100 GPU."]}}